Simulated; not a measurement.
{"formula": "Rb4PbO4", "space_group": "P-1", "property": "orbital make-up of the electronic states", "method": {"name": "r²SCAN, with Löwdin's projections of the states", "program": "our DFT code", "known_error": "In our tests on 61 crystals, our DFT code and VASP agreed within 0.05 eV on a centre and 1 point on a share nine times in ten, but another choice of orbitals often changes a share by 10 to 60% of itself, and typically moves a centre by 0.1 eV, or by 0.3 for an early metal's d and 0.7 for a metal's p."}, "notes": ["Our DFT code projects the states on free atoms' orbitals, made orthogonal by Löwdin's method, and our own script averages over energy, so counts and shares are approximate.", "A shell's centre is the mean energy of the middle 80% of its filled states, over all its element's atoms, and its marks are the means around their 10% and 90% points. Its count includes its share of the bonds, so a formally empty shell has one too.", "What a shell has below the lowest energy that is counted, as in the 2s bands of N, O and F, is left out, so its count can be short.", "Energies are from the valence-band top, and states are counted down to −12 eV, or −17 for Rb 4p and Pb 6s. A shell may have gaps between its marks, so its centre is a mean and needn't be a level. Weight in a distant band can pull a mark far out, and the centre too.", "The shares of the highest filled and the lowest empty state are means over any states that are degenerate with them. Those within 0.3 eV can differ, since a flatter band nearby can outweigh that state.", "These states are calculated without spin–orbit coupling, which would split Pb 6p and Rb 4p.", "The remaining notes are on the crystal's structure and ground state.", "The gap in r²SCAN is typically 20 to 30% too narrow, by our tests."], "caution": "Some of these results are doubtful; see the notes after them.", "structure": {"cell": {"a": 6.861, "b": 6.887, "c": 10.253, "alpha": 71.52, "beta": 78.94, "gamma": 66.95}, "sites": [["Rb", "2i", 0.2168, 0.4636, 0.1191], ["Rb", "2i", 0.2407, 0.2627, 0.5303], ["Rb", "2i", 0.2513, 0.9164, 0.3333], ["Rb", "2i", 0.2774, 0.0077, 0.9407], ["Pb", "2i", 0.2789, 0.6544, 0.7466], ["O", "2i", 0.0319, 0.8008, 0.8794], ["O", "2i", 0.121, 0.6645, 0.5893], ["O", "2i", 0.4648, 0.3413, 0.8545], ["O", "2i", 0.4707, 0.8457, 0.6899]], "relaxed_in": "r²SCAN", "starting_structure": "a calculated one from the Materials Cloud three-dimensional crystals database, as copied in the data set Massive Atomic Diversity"}, "values": {"filled_shells": {"Rb 4p": {"electrons_per_atom": 6.0, "centre_eV": -9.73, "lower_mark_eV": -10.1, "upper_mark_eV": -9.4}, "Pb 6s": {"electrons_per_atom": 1.2, "centre_eV": -6.9, "lower_mark_eV": -16.7, "upper_mark_eV": -5.8}, "Pb 6p": {"electrons_per_atom": 1.1, "centre_eV": -1.82, "lower_mark_eV": -2.8, "upper_mark_eV": -1.7}, "O 2p": {"electrons_per_atom": 5.1, "centre_eV": -0.66, "lower_mark_eV": -2.5, "upper_mark_eV": -0.1}}, "shares_within_0.3_eV_of_the_valence_band_top_percent": {"O 2p": 95, "the rest": 5}, "shares_within_0.3_eV_of_the_conduction_band_bottom_percent": {"O 2p": 33, "Pb 6s": 10, "Pb 6p": 1, "the rest": 57}, "shares_of_the_highest_filled_state_percent": {"O 2p": 95, "the rest": 4}, "shares_of_the_lowest_empty_state_percent": {"O 2p": 28, "Pb 6s": 8, "the rest": 63}}, "ground_state": {"method": "r²SCAN", "program": "our DFT code", "energy_above_hull_meV_per_atom": 0, "magnetic_order": "none"}, "notes_on_the_results": {"notes": ["The highest energy at which Rb 4p holds most of the states is −9.25 eV, and the next band begins 3.35 eV above that.", "The rest of the states lies in shells that aren't named, such as most elements' outer s, or in no orbital, as between the atoms. At the conduction-band bottom it is so large that the named shells are a poor description. Most metals' empty p shells aren't projected on, so their neighbours' counts and shares take in part of that weight."]}, "run_times": {"this_property": ["Our DFT code, r²SCAN single point with density of states (18 atoms, 48 k-points, 486-point k-mesh for the density of states): 2.7 min on 16 vCPUs (Intel Xeon)."]}}